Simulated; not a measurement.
{"film": "Ni", "face": "Ni(111)", "precursor": "NiCp(NO)", "co_reactants": ["CH3CH2I", "H2"], "abbreviations": {"CpH": "cyclopentadiene, C5H6", "Cp": "cyclopentadienyl, C5H5"}, "about": "A calculated cycle of thermal atomic layer deposition (ALD), in growth on one face of the film itself, so it says nothing of nucleation on another material. Its values are calculated, and use a measurement only where they say so. The precursor and the process may never have been tried, and volatility wasn't calculated. * marks an adsorbed species, (g) a gas and (s) a solid. Formulas show which atoms are joined, and no multiple bonds.", "caveat": "In rev-vdW-DF2's tests of this slab with Cl, CO and an adatom, a finer k-mesh than the energies' moved an energy of adsorption by up to 0.01 eV (0.8%), a wider cell (where the site was the same) by 0.007 eV (0.4%), and more held layers by 0.01 eV (0.6%), where the percentages are of those energies' mean size. r²SCAN+rVV10 makes the clean slab a stronger magnet than rev-vdW-DF2 does (0.81 μB an atom against 0.65), and can stand apart on it: counted from CH₄ and H₂, it puts a C atom 0.48 eV higher, against at most 0.13 on the pure metals without spin.", "series": ["Thermal ALD on Ni(111) with CH3CH2I and then H2, in which the metal's precursor changes", "Thermal ALD on Ni(111) from NiCp(NO), in which the co-reactant changes", "Thermal ALD from NiCp(NO) and CH3CH2I and then H2, in which the film or its face changes"], "conditions": "NiCp(NO) at 10 Pa for 2 s, then CH3CH2I at 100 Pa for 10 s, then H2 at 100 Pa for 10 s, each followed by 5 s in vacuum.", "method": {"slab": "The slab was cut from the crystal at rev-vdW-DF2's lattice (a = 3.497 Å), and is 6.1 Å thick, with its lowest 50% of atoms held. It's a magnet in rev-vdW-DF2, with up to 0.7 μB on an atom, and the learned potentials that proposed its structures take no spin.", "dft": "Plane-wave PAW DFT in our DFT code. Each adsorbed fragment and each step was calculated alone on a slab about 11 to 14 Å wide. Learned potentials proposed poses and paths, and rev-vdW-DF2 gave the structures and the adsorbates' harmonic vibrations. r²SCAN+rVV10, optB88-vdW and RPBE are single points on those. optB88-vdW is close kin to rev-vdW-DF2, so their agreement shows little. RPBE has no dispersion, and can leave a molecule unbound on those structures, which acts as a false barrier to its landing, so its kinetics means little for bulky precursors.", "network": "The steps were listed by rule: the loss of each ligand, the scissions of small fragments, chosen transfers of H and of ligands, and the ways to volatile products. A step outside that list may be faster. A metal complex or silane that any of our cycles doses is taken only in the pose in which it lands, even where a step makes it on the face. Some have a form that is lower by 0.2 to about 2 eV, so such a step can be far too slow. A larger ligand breaks down only by the one or two routes that a rough search with the learned potential PET-MAD found easiest, and takes H in one order. That choice matters: for one Ru precursor, adding other cycles' carbon fragments cut the growth 7 to 600 times, and the precursor's own deposition thousands of times.", "rates": "Harmonic transition-state theory, on the adsorbates' own modes less a saddle's lowest, with those under 50 cm⁻¹ raised to that, and ideal gases with their full entropy. There's no tunnelling, and equivalent paths count once. Diffusion and a molecule's landing in its adsorbed state are assumed to have no barrier. An atom joins or leaves a solid, with no barrier, as a bare adatom. On a flat face a lone one usually lies well above the solid, so the last ligand may leave more easily at a real step or island. A metal atom can also do so with one of the face's O, as at a kink, and in a further run with one halogen. Either can give etching, which may or may not be real. Where DFT's layers of a compound film's own elements, or of Al or Zn, gather into islands, atoms also pass straight between those and the solids, which can speed etching as well as growth, though a step's values are a lone adatom's. Other atoms first have to leave theirs.", "simulation": "Our own mean-field rate equations, with 15 sites a nm² and nothing fitted to measurements, ran from the clean face for up to 100 cycles. Residues can go on building up for thousands, so even a growth that isn't marked as still changing may later fall, or stop. By-products never return, one with a metal, Si or B but no C or H leaves no faster than its vapour pressure in that functional allows (where it isn't also a reactant, and the calculated solids and 100 Pa of O2 can make it up; RPBE's is often many powers of ten above the others', and can give false etching), and the face keeps its structure. In a cycle, residues stay on top and block the face, and a solid that their chemical potentials favour is only noted. The precursor was also run by itself, on the steps that all its cycles on this face share, and once more with its metal's carbides, nitrides, oxides and phosphides free to grow and one atomic layer of the film within reach. Any carbon of its own can also become graphite, with no barrier, in a third such run, and in no other. In those three its own O, and its N except on a nitride, are crowded as its other fragments are. No other solid has a surface of its own, so the model can miss the growth of an oxide that ends a real window. The cycles ended sooner only where they repeated exactly, or were very slow to integrate. Any others are marked as still changing if their deposit varied by over 5% plus 0.005 atoms a nm² in the last 30, unless they swing. A swing's mean can depend on the time steps. Bare foreign adatoms that are under 1e-20 a site name no solid, unless the face also holds islands of them, or bare carbon chains.", "crowding": "A fragment's binding weakens as in DFT's layers of it, or of one with the same two or more atoms other than H, and steeply beyond the densest, which a small cell can make too sharp for a large ligand. Any other, and NH3, is raised by the layer's spreading pressure times its van der Waals footprint, and if it's volatile by at most its binding. Any attraction in DFT's layers is left out, unless single atoms gather into islands. A gas with a calculated vapour pressure counts as volatile above 1e-4 Pa, a sharp switch that can itself start or stop the growth. Only this cycle's own layers lend their curves, so another cycle on this face may crowd the same fragment differently. A molecule that may lie on top of the layer takes almost no room, so one that evaporates slowly can pile up past a layer. A metal complex's saddle is raised as its reactants are, and any other by the mean of its two sides. There are no hydrogen bonds between unlike species, so NH3 and H2O are hindered too much. In 5678 of our rev-vdW-DF2 calculations of a fragment or a saddle in a layer of another, made after this rule was chosen, the mean rise was 0.52 eV, and 0.80 eV by this rule, whose mean error was 0.50 eV (77% of the rises' mean size). 40% of those layers were of O, CO, Cl or F, and 75% on pure metals. A full layer can jam, since a step's products need their whole size in it, which can give a false lack of growth. Growth can be very sensitive to those sizes: making one residue 7% smaller cut one cycle's a hundredfold, and giving fragments that differ only in H their own sizes, in place of one, moved some onsets by over 200 K, in several functionals alike. The model also assumes that H crowds only H, that bare metal atoms crowd only each other, that a co-reactant's own O, N, halogen, Si, B, Al or Zn species crowd only each other (but for O beside a halide or oxide precursor), and that all the rest crowd each other. In DFT's layers those groups do crowd each other. The assumption stands in for a real layer's defects and for reactions on top of it, so the groups' amounts can add up to more than a real face holds. One further run has a single group. Where a layer was calculated in two cells, and its lone fragment binds more strongly in the wider one than in the narrower, that gain is left out, as is any smaller repulsion."}, "checks_against_measurements": ["This model missed our pass mark against published processes (70% of each outcome right, and temperatures within 50 K, better than guessing their median and 75% in order). So did an earlier version, whose cases guided its changes. It ran at its own doses, on flat faces, and is fitted to no case, but wasn't built blind to any. Growth counted, self-limited or not, at any temperature that the paper tried, unless one foreign solid stayed favoured. The figures are rev-vdW-DF2's. Its new cases are too few for a pass. Of 6 processes that grew the metal, it grew it in 3, but all of those are just old cases with one more dose. In 6 that grew an oxide or a nitride, it grew no metal, but nothing else either. For 7 precursors, its temperatures of decomposition were a mean 219 K from the published ones (42% of the absolute temperature; +162 K with its sign), or 120 K (23%; +40 K) if their carbon can become graphite, against 85 K for guessing their median. Many of the published ones are only upper bounds, and one is disputed. On the old cases, which are no test of the changes, it grew the metal in 19 of the 24 that did (RPBE in 4, and rev-vdW-DF2 in 2 if every adsorbate crowds every other), and wrongly in 3 of the 11 that didn't. It was off by 78 K (16%; +58 K) in 18 lowest reported temperatures of growth, against 47 K for guessing, and by 267 K (50%; +255 K) in 8 of decomposition, or 126 K (24%; +37 K) with graphite, against 86 K. Temperatures outside 50 to 650 °C count as those ends, and without graphite 9 of the 15 precursors didn't decompose below 650 °C. Most of the processes that grew the metal burn the ligands of Ru, Rh or Ir, and none confirms the model's growth from a chloride, or of a silicide or an aluminide.", "The model also missed our pass mark on published processes for Co, Cu, Ni, Pt, W and four nitrides, with no silicide or aluminide among them. They were listed beforehand, but the model was then changed after runs on closely related cycles, and a few weren't calculated. In rev-vdW-DF2 it grew the metal in 13 of 15 that did (7 if every adsorbate crowds every other, and 4 in RPBE), though two of those were only a Cu precursor's own decomposition. The count stayed at 13 until more of nitrogen's steps were added, which made it 14, but that came after these results had been seen, so the gain is no test. It grew the metal in just 2 of 12 more that had been set aside as poorer tests. It grew a conducting nitride in 2 of 10 that did, and only from 450 °C. Of 28 that gave an oxide, another nitride or nothing, it wrongly grew the conductor in 11 (4 with that crowding), and nothing in 14. With O₂ or O₃ as the only co-reactant, all 12 processes of Co, Cu, Ni and W really gave oxides, but it gave the metal in 7. It was off by a mean 122 K (23% of the absolute temperature; +89 K with its sign) in 11 lowest reported temperatures of growth, most of all on the nitrides, against 79 K for guessing their median. In 11 temperatures of decomposition, many only bounds and none on Cu or Ni, it was off by 264 K (51%; +264 K), or 135 K (26%; +84 K) with graphite, against 66 K. Those figures count as 650 °C the 2 that didn't grow below that, and the 7 that didn't decompose (1 with graphite).", "Against the tabulated enthalpies of 26 whole reactions of 12 precursors (halides, carbonyls and RuO₄), for each molecule of precursor, the mean absolute error was 1.57 eV (47% of the mean size) in rev-vdW-DF2, 1.59 (47%) in r²SCAN+rVV10, 1.94 (57%) in optB88-vdW and 1.76 (52%) in RPBE. Every one was too far uphill in every method, so the methods' spread doesn't show this error. VASP repeated three of them in all but RPBE, and was a further 0.05 to 0.36 eV uphill (2% to 13% of the error). In rev-vdW-DF2, 93 differences between them of over 0.3 eV (5.1 on average) were 15% off, and 95% had the right sign. So rev-vdW-DF2 missed our pass mark (0.5 eV and 15%). For 3 that burn two precursors' ligands, the mean absolute error was 5.53 eV (8.9% of the mean size) in rev-vdW-DF2, 4.46 (7.1%) in r²SCAN+rVV10, 5.67 (9.1%) in optB88-vdW and 4.88 (7.8%) in RPBE. So rev-vdW-DF2 missed our pass mark (the same).", "Against 15 barriers of small molecules on Ru, Rh, Ir and NiAl, derived from measurements (three are those of functionals that match molecular beams, one of them RPBE), the mean absolute error was 0.41 eV (46% of the mean size) in rev-vdW-DF2, 0.50 (55%) in r²SCAN+rVV10, 0.35 (39%) in optB88-vdW and 0.16 (18%) in RPBE. On average rev-vdW-DF2 put the 7 from the gas 0.56 eV (77%) too low, the 5 splittings on the surface 0.29 eV (31%) too low and the 3 recombinations 0.28 eV (22%) too high. In rev-vdW-DF2, 29 differences between them of over 0.2 eV (0.87 on average) were 58% off, and 86% had the right sign. So rev-vdW-DF2 missed our pass mark (0.2 eV and 25%, with differences under 50% off and 85% right in sign). RPBE met it. Trends between faces are barely tested. No measured case had a halogen, a precursor or a large ligand, or was on Mo or a silicide.", "Against 9 binding energies of H, O and small molecules on Ru, Rh and Ir, derived from measurements, the mean absolute error was 0.33 eV (29% of the mean size) in rev-vdW-DF2, 0.49 (43%) in r²SCAN+rVV10, 0.33 (29%) in optB88-vdW and 0.29 (25%) in RPBE. In rev-vdW-DF2, all of them were too strong. RPBE's error is mostly that of NH₃ and two alkanes, which it binds too weakly or not at all. In rev-vdW-DF2, 7 differences between them of over 0.2 eV (0.61 on average) were 25% off, and 100% had the right sign. So rev-vdW-DF2 missed our pass mark (0.2 eV and 25%, with differences under 50% off and 85% right in sign). Trends between faces are barely tested. No measured case had a halogen, a precursor or a large ligand, or was on Mo or a compound."], "this_network": {"fragments": 88, "steps": {"with a saddle": 112, "with an estimated top": 5, "dropped, since a fragment of theirs falls apart by itself": 4, "left out for want of a value": 1}, "layers": 19, "left_out": ["NH3* + I* → NH2* + HI*"]}, "how_steps_are_given": "Each functional's list is the reaction energy and the barrier (electronic, in eV), and log10 of the rate constant per second at 200, 300 and 400 °C. All are for the bare face, and count from reactants that lie apart, so crowding changes them. A rate is the constant times each reactant's coverage, and a landing's is for one site at its dose's pressure. The bonds and the prefactor are rev-vdW-DF2's, and the prefactor goes with the electronic barrier at 300 °C. The lists of fastest steps rank only scissions, chosen transfers and desorption, and not additions or most other reverse steps, which may be faster.", "cycle": {"simulation": "rev-vdW-DF2's at 350 °C", "outcome": "self-limited growth", "its last cycle's balance for each Ni atom, to two figures, without traces but with side reactions, which an endless supply of gas can make huge": "NiCp(NO)(g) + 3.5 H2(g) → Ni(s) + 0.14 CpH(g) + 1.5 C2H4(g) + NO(g) + 1.3 CH4(g)", "route": "One closed route along that cycle's net flows, for one unit of Ni. Others run beside it, so its net reaction needn't be the balance. On balance this route takes up no CH3CH2I.", "net": {"reaction": "NiCp(NO)(g) + 5/2 H2(g) → Ni(s) + 5/2 C2H4(g) + NO(g)", "electronic energy, and free energy at 200, 300 and 400 °C with each gas at 1 bar, in eV": {"rev-vdW-DF2": [0.91, 0.76, 0.67], "r²SCAN+rVV10": [0.61, 0.46, 0.37, 0.28], "optB88-vdW": [0.76, 0.61, 0.52, 0.43], "RPBE": [0.56, 0.42, 0.32, 0.24]}, "by_other_methods": {"about": "Enthalpy at 298 K, partly from measurement. The gases and the solid's free atoms are in each method, in Gaussians, with rev-vdW-DF2's vibrations. The atoms condense by their elements' measured enthalpies of sublimation (CRC Handbook, 2000), and a compound forms from its elements in rev-vdW-DF2. It has no spin–orbit coupling, whose lowering of a heavy atom would put deposition further downhill. No rate or simulation uses it. Against the tabulated enthalpies of 12 reductions of gaseous halides and oxides by H₂, the mean absolute error was 0.46 eV (20% of the mean size) in ωB97M-V, 0.55 (23%) in ωB97M(2) and 0.35 (15%) in CCSD(T). So ωB97M-V missed our pass mark (0.5 eV and 15%). On the 26 reactions by which the slabs' methods were checked, the mean absolute error was 0.72 eV (21% of the mean size) in ωB97M-V, 0.85 (25%) in ωB97M(2) and 0.32 (9.4%) in CCSD(T). On the 3 that burn ligands, the mean absolute error was 1.68 eV (2.7% of the mean size) in ωB97M-V, 1.68 (2.7%) in ωB97M(2) and 0.32 (2.1%) in CCSD(T) (on the 1 that gave a value). No scored case had Rh or Ir. The double hybrid ωB97M(2) can break down on Ni and Co complexes: it gives 4.0 eV for Ni(CO)4 → Ni + 4 CO, over twice CCSD(T)'s 1.9. No scored case had Co.", "enthalpy_at_25_°C_eV": {"CCSD(T)": 0.75, "ωB97M-V": -0.64, "ωB97M(2)": 1.24}}}, "doses": [{"dose": "NiCp(NO)", "sum": "NiCp(NO)(g) → Ni(s) + 3/4 CCHCHC* + 1/2 CHCCHC* + 5/4 H2(g) + NO(g)", "steps": [{"step": "NiCp(NO)(g) → NiCp(NO)*", "rev-vdW-DF2": [-2.17, 0.0, 3.8, 3.8, 3.7], "r²SCAN+rVV10": [-2.57, 0.0, 3.8, 3.8, 3.7], "optB88-vdW": [-2.23, 0.0, 3.8, 3.8, 3.7], "RPBE": [-0.56, 0.0, 3.8, 3.8, 3.6]}, {"step": "NiCp(NO)* → Ni(Cp)* + NO*", "rev-vdW-DF2": [-0.26, 0.44, 8.9, 9.7, 10.3], "r²SCAN+rVV10": [-0.06, 0.52, 8.1, 9.1, 9.7], "optB88-vdW": [-0.25, 0.44, 8.9, 9.7, 10.3], "RPBE": [-0.53, 0.38, 9.6, 10.3, 10.8], "bonds_at_the_saddle": "Ni–N 2.29 Å", "log10_prefactor": 13.6}, {"step": "Ni(Cp)* → Ni* + (Cp)*", "rev-vdW-DF2": [0.13, 0.41, 8.2, 8.8, 9.2], "r²SCAN+rVV10": [0.18, 0.49, 7.2, 8.0, 8.6], "optB88-vdW": [0.22, 0.5, 7.1, 7.9, 8.5], "RPBE": [0.79, 1.14, 0.3, 2.3, 3.7], "bonds_at_the_saddle": "Ni–C 2.63 Å", "log10_prefactor": 12.3}, {"step": "(Cp)* → CHCHCHCHCH*", "times": "1/2", "rev-vdW-DF2": [0.52, 0.9, 3.6, 5.2, 6.3], "r²SCAN+rVV10": [0.49, 0.91, 3.6, 5.1, 6.3], "optB88-vdW": [0.61, 0.97, 2.9, 4.6, 5.8], "RPBE": [0.7, 1.02, 2.4, 4.2, 5.4], "bonds_at_the_saddle": "C–C 2.04 Å", "log10_prefactor": 13.2}, {"step": "(Cp)* → cyclo[CCHCHCHCH]* + H*", "times": "1/2", "rev-vdW-DF2": [0.67, 1.19, 2.2, 4.2, 5.6], "r²SCAN+rVV10": [0.68, 1.25, 1.6, 3.7, 5.1], "optB88-vdW": [0.72, 1.24, 1.6, 3.7, 5.2], "RPBE": [0.74, 1.28, 1.2, 3.4, 4.9], "bonds_at_the_saddle": "C–H 1.89 Å", "log10_prefactor": 14.7}, {"step": "cyclo[CCHCHCHCH]* → CHCHCHCHC*", "times": "1/2", "rev-vdW-DF2": [-0.25, 0.58, 7.0, 8.0, 8.7], "r²SCAN+rVV10": [-0.37, 0.61, 6.7, 7.7, 8.5], "optB88-vdW": [-0.23, 0.65, 6.2, 7.4, 8.2], "RPBE": [-0.17, 0.7, 5.7, 6.9, 7.8], "bonds_at_the_saddle": "C–C 1.92 Å", "log10_prefactor": 13.1}, {"step": "CHCHCHCHCH* → CHCHCCHCH* + H*", "times": "1/2", "rev-vdW-DF2": [-0.2, 0.35, 10.6, 11.0, 11.4], "r²SCAN+rVV10": [0.24, 11.8, 12.1, 12.2], "optB88-vdW": [-0.19, 0.39, 10.2, 10.7, 11.1], "RPBE": [-0.16, 0.39, 10.1, 10.7, 11.1], "bonds_at_the_saddle": "C–H 1.65 Å", "log10_prefactor": 14.1}, {"step": "CHCHCCHCH* → CHCHCCHC* + H*", "times": "1/2", "rev-vdW-DF2": [0.1, 0.72, 6.6, 7.8, 8.6], "r²SCAN+rVV10": [0.14, 0.75, 6.3, 7.5, 8.4], "optB88-vdW": [0.15, 0.77, 6.0, 7.3, 8.2], "RPBE": [0.17, 0.8, 5.7, 7.0, 7.9], "bonds_at_the_saddle": "C–H 1.79 Å", "log10_prefactor": 14.1}, {"step": "CHCHCHCHC* → CHCCHCHC* + H*", "times": "1/2", "rev-vdW-DF2": [-0.28, 0.75, 6.7, 7.9, 8.8], "r²SCAN+rVV10": [-0.09, 0.98, 4.2, 5.9, 7.0], "optB88-vdW": [-0.24, 0.76, 6.6, 7.8, 8.6], "RPBE": [0.72, 7.0, 8.2, 9.0], "bonds_at_the_saddle": "C–H 1.52 Å", "log10_prefactor": 14.5}, {"step": "CHCCHCHC* → CCHCHC* + CH*", "times": "1/2", "rev-vdW-DF2": [0.39, 1.11, 1.4, 3.4, 4.8], "r²SCAN+rVV10": [0.41, 1.06, 1.9, 3.8, 5.2], "optB88-vdW": [0.43, 1.18, 0.7, 2.8, 4.3], "RPBE": [0.55, 1.32, -0.8, 1.6, 3.3], "bonds_at_the_saddle": "C–C 1.93 Å", "log10_prefactor": 13.2}, {"step": "CHCHCCHC* → CCHCCHC* + H*", "times": "1/2", "rev-vdW-DF2": [0.12, 0.75, 6.4, 7.6, 8.4], "r²SCAN+rVV10": [0.19, 0.8, 5.8, 7.1, 8.0], "optB88-vdW": [0.17, 0.81, 5.8, 7.1, 8.0], "RPBE": [0.2, 0.84, 5.4, 6.8, 7.8], "bonds_at_the_saddle": "C–H 1.80 Å", "log10_prefactor": 14.2}, {"step": "CCHCCHC* → CCHC* + CHC*", "times": "1/2", "rev-vdW-DF2": [0.48, 1.47, -1.6, 1.1, 3.0], "r²SCAN+rVV10": [0.52, 1.54, -2.3, 0.5, 2.5], "optB88-vdW": [0.52, 1.48, -1.6, 1.1, 2.9], "RPBE": [1.53, -2.2, 0.6, 2.6], "bonds_at_the_saddle": "C–C 2.15 Å", "log10_prefactor": 14.0}, {"step": "CCHC* + CH* → CHCCHC*", "times": "1/2", "rev-vdW-DF2": [-0.42, 0.84, 4.1, 5.7, 6.8], "r²SCAN+rVV10": [-0.58, 0.83, 4.2, 5.8, 6.9], "optB88-vdW": [-0.39, 0.88, 3.7, 5.4, 6.5], "RPBE": [-0.42, 0.87, 3.8, 5.5, 6.6], "bonds_at_the_saddle": "C–C 1.93 Å", "log10_prefactor": 13.1}, {"step": "2 CHC* → CCHCHC*", "times": "1/4", "rev-vdW-DF2": [1.1, 1.1, 3.2, 4.6], "r²SCAN+rVV10": [-0.21, 1.11, 1.0, 3.1, 4.5], "optB88-vdW": [-0.34, 1.11, 1.0, 3.1, 4.6], "RPBE": [-0.37, 1.12, 0.9, 3.0, 4.5], "bonds_at_the_saddle": "C–C 1.98 Å", "log10_prefactor": 12.8}, {"step": "NO* → NO(g)", "rev-vdW-DF2": [2.66, 2.66, -10.9, -6.1, -2.8], "r²SCAN+rVV10": [2.56, 2.56, -9.8, -5.2, -2.0], "optB88-vdW": [2.6, 2.6, -10.2, -5.5, -2.3], "RPBE": [1.96, 1.96, -3.5, 0.0, 2.5], "log10_prefactor": 17.3}, {"step": "2 H* → H2*, with no saddle by assumption", "times": "5/4", "note": "Many starts of H2* fell apart as they relaxed on the learned potential PET-MAD, so the simulation lets it split and rejoin with no saddle, beside any path that has one. DFT didn't test that.", "reaction_energy_eV": {"rev-vdW-DF2": 0.82, "r²SCAN+rVV10": 0.85, "optB88-vdW": 0.79, "RPBE": 0.76}}, {"step": "H2* → H2(g)", "times": "5/4", "rev-vdW-DF2": [0.26, 0.26, 11.8, 12.2, 12.4], "r²SCAN+rVV10": [0.35, 0.35, 10.9, 11.4, 11.7], "optB88-vdW": [0.2, 0.2, 12.5, 12.7, 12.9], "RPBE": [0.0, 0.0, 13.0, 13.1, 13.1], "log10_prefactor": 14.4}, {"step": "Ni* → Ni(s)", "reaction_energy_eV": {"rev-vdW-DF2": -1.17, "r²SCAN+rVV10": -1.26, "optB88-vdW": -1.11, "RPBE": -1.05}}]}, {"dose": "H2", "sum": "3/4 CCHCHC* + 1/2 CHCCHC* + 15/4 H2(g) → 5/2 C2H4(g)", "steps": [{"step": "H2(g) → H2*", "times": "15/4", "rev-vdW-DF2": [-0.26, 0.0, 5.8, 5.7, 5.7], "r²SCAN+rVV10": [-0.35, 0.0, 5.8, 5.7, 5.7], "optB88-vdW": [-0.2, 0.0, 5.8, 5.7, 5.7], "RPBE": [0.0, 0.0, 4.2, 4.4, 4.5]}, {"step": "H2* → 2 H*, with no saddle by assumption", "times": "15/4", "note": "Many starts of H2* fell apart as they relaxed on the learned potential PET-MAD, so the simulation lets it split and rejoin with no saddle, beside any path that has one. DFT didn't test that.", "reaction_energy_eV": {"rev-vdW-DF2": -0.82, "r²SCAN+rVV10": -0.85, "optB88-vdW": -0.79, "RPBE": -0.76}}, {"step": "CCHCHC* → 2 CHC*", "times": "5/4", "rev-vdW-DF2": [1.38, -0.5, 2.0, 3.8], "r²SCAN+rVV10": [0.21, 1.32, 0.2, 2.5, 4.2], "optB88-vdW": [0.34, 1.45, -1.2, 1.4, 3.3], "RPBE": [0.37, 1.49, -1.6, 1.1, 3.0], "bonds_at_the_saddle": "C–C 1.98 Å", "log10_prefactor": 14.2}, {"step": "CHCCHC* + H* → CH2CCHC*", "times": "1/2", "rev-vdW-DF2": [0.27, 0.85, 4.1, 5.7, 6.9], "r²SCAN+rVV10": [0.3, 0.83, 4.4, 6.0, 7.0], "optB88-vdW": [0.14, 0.87, 3.9, 5.6, 6.7], "RPBE": [0.12, 0.83, 4.4, 6.0, 7.0], "bonds_at_the_saddle": "C–H 1.36 Å", "log10_prefactor": 13.2}, {"step": "CH2CCHC* + H* → CH3CCHC*", "times": "1/2", "rev-vdW-DF2": [0.09, 0.52, 7.6, 8.6, 9.3], "r²SCAN+rVV10": [0.1, 0.52, 7.7, 8.7, 9.4], "optB88-vdW": [0.03, 0.56, 7.3, 8.3, 9.1], "RPBE": [-0.1, 7.8, 8.8, 9.5], "bonds_at_the_saddle": "C–H 1.56 Å", "log10_prefactor": 13.2}, {"step": "CH3CCHC* + H* → CH3CHCHC*", "times": "1/2", "rev-vdW-DF2": [-0.01, 0.55, 7.5, 8.6, 9.3], "r²SCAN+rVV10": [0.07, 0.54, 7.6, 8.7, 9.4], "optB88-vdW": [-0.1, 0.56, 7.4, 8.5, 9.2], "RPBE": [-0.2, 0.52, 7.9, 8.9, 9.5], "bonds_at_the_saddle": "C–H 1.64 Å", "log10_prefactor": 13.4}, {"step": "CH3CHCHC* → CH2CHCHC* + H*", "times": "1/2", "rev-vdW-DF2": [-0.34, 0.42, 9.1, 9.7, 10.1], "r²SCAN+rVV10": [-0.47, 0.35, 9.8, 10.3, 10.6], "optB88-vdW": [-0.24, 0.53, 8.0, 8.7, 9.3], "RPBE": [-0.06, 0.62, 7.0, 8.0, 8.6], "bonds_at_the_saddle": "C–H 1.34 Å", "log10_prefactor": 13.4}, {"step": "CH2CHCHC* → CHCHCHC* + H*", "times": "1/2", "rev-vdW-DF2": [0.0, 0.65, 7.4, 8.4, 9.1], "r²SCAN+rVV10": [-0.06, 0.63, 7.6, 8.6, 9.2], "optB88-vdW": [0.1, 0.74, 6.5, 7.7, 8.5], "RPBE": [0.16, 0.76, 6.3, 7.5, 8.3], "bonds_at_the_saddle": "C–H 1.64 Å", "log10_prefactor": 14.1}, {"step": "CHCHCHC* → CCHCHC* + H*", "times": "1/2", "rev-vdW-DF2": [-0.07, 0.52, 8.8, 9.6, 10.2], "r²SCAN+rVV10": [-0.01, 0.53, 8.8, 9.6, 10.2], "optB88-vdW": [-0.05, 0.57, 8.3, 9.2, 9.9], "RPBE": [-0.03, 8.2, 9.1, 9.7], "bonds_at_the_saddle": "C–H 1.60 Å", "log10_prefactor": 14.2}, {"step": "CHC* + H* → C2H2*", "times": "5/2", "rev-vdW-DF2": [-0.31, 0.82, 5.1, 6.6, 7.7], "r²SCAN+rVV10": [0.84, 4.9, 6.5, 7.6], "optB88-vdW": [-0.34, 0.83, 4.9, 6.5, 7.6], "RPBE": [-0.39, 0.85, 4.8, 6.3, 7.5], "bonds_at_the_saddle": "C–H 1.77 Å", "log10_prefactor": 13.8}, {"step": "C2H2* + H* → CH2CH*", "times": "5/2", "rev-vdW-DF2": [0.68, 0.93, 3.0, 4.7, 6.0], "r²SCAN+rVV10": [0.66, 0.91, 3.1, 4.8, 6.0], "optB88-vdW": [0.93, 3.0, 4.7, 6.0], "RPBE": [0.53, 0.88, 3.4, 5.1, 6.3], "bonds_at_the_saddle": "C–H 1.27 Å", "log10_prefactor": 12.9}, {"step": "CH2CH* + H* → C2H4*", "times": "5/2", "rev-vdW-DF2": [-0.02, 0.58, 7.2, 8.3, 9.1], "r²SCAN+rVV10": [-0.04, 0.58, 7.2, 8.4, 9.1], "optB88-vdW": [-0.08, 0.58, 7.1, 8.3, 9.1], "RPBE": [-0.13, 0.57, 7.3, 8.4, 9.2], "bonds_at_the_saddle": "C–H 1.75 Å", "log10_prefactor": 13.4}, {"step": "C2H4* → C2H4(g)", "times": "5/2", "rev-vdW-DF2": [1.1, 1.1, 5.0, 7.0, 8.3], "r²SCAN+rVV10": [1.29, 1.29, 3.0, 5.3, 6.9], "optB88-vdW": [1.01, 1.01, 5.9, 7.8, 9.0], "RPBE": [0.24, 0.24, 13.0, 13.1, 13.1], "log10_prefactor": 16.7}]}]}, "competing_reactions": {"fastest_steps_of_each_reactant_and_ligand": {"NiCp(NO)*": [{"step": "NiCp(NO)* → Ni(Cp)* + NO*", "values": "as above"}, {"step": "NiCp(NO)* → Ni(NO)* + (Cp)*", "note": "Its top isn't a converged saddle, but is held where a learned potential's was.", "rev-vdW-DF2": [-0.12, 6.8, 7.7, 8.4], "r²SCAN+rVV10": [-0.04, 0.76, 5.0, 6.3, 7.1], "optB88-vdW": [-0.01, 0.73, 5.3, 6.5, 7.3], "RPBE": [0.45, 1.37, -1.5, 0.9, 2.6], "log10_prefactor": 12.9}, {"step": "NiCp(NO)* → Ni(cyclo[CCHCHCHCH])(NO)* + H*", "rev-vdW-DF2": [-0.58, 0.76, 6.3, 7.5, 8.3], "r²SCAN+rVV10": [-0.47, 0.86, 5.3, 6.6, 7.6], "optB88-vdW": [-0.4, 0.89, 5.0, 6.4, 7.4], "RPBE": [0.21, 1.11, 2.7, 4.4, 5.7], "bonds_at_the_saddle": "C–H 1.61 Å", "log10_prefactor": 14.2}, {"step": "NiCp(NO)* → NiCp(NO)(g)", "rev-vdW-DF2": [2.17, 2.17, -5.4, -1.5, 1.2], "r²SCAN+rVV10": [2.57, 2.57, -9.6, -5.0, -1.7], "optB88-vdW": [2.23, 2.23, -6.1, -2.0, 0.8], "RPBE": [0.56, 0.56, 11.8, 12.7, 13.1], "log10_prefactor": 17.6}], "CH3CH2I*": [{"step": "CH3CH2I* → CH3CH* + H* + I*", "note": "Its top isn't a converged saddle, but is held where a learned potential's was. In DFT further bonds parted beyond its top. No minimum was found for CH3CHI*, whose pieces stand for it.", "rev-vdW-DF2": [-1.4, 8.9, 9.4, 9.7], "r²SCAN+rVV10": [-1.62, 0.25, 9.3, 9.7, 9.9], "optB88-vdW": [-1.26, 0.33, 8.5, 9.0, 9.4], "RPBE": [-0.99, 6.5, 7.4, 8.0], "log10_prefactor": 11.9}, {"step": "CH3CH2I* → C2H5* + I*", "note": "Its top isn't a converged saddle, but is held where a learned potential's was.", "rev-vdW-DF2": [-1.13, 7.9, 8.8, 9.4], "r²SCAN+rVV10": [-1.47, 0.41, 9.0, 9.6, 10.1], "optB88-vdW": [-1.04, 0.54, 7.6, 8.5, 9.1], "RPBE": [-0.8, 0.75, 5.4, 6.7, 7.6], "log10_prefactor": 13.2}, {"step": "CH3CH2I* → CH3CH2I(g)", "rev-vdW-DF2": [1.1, 1.1, 4.9, 6.8, 8.1], "r²SCAN+rVV10": [1.18, 1.18, 4.0, 6.1, 7.5], "optB88-vdW": [1.11, 1.11, 4.8, 6.7, 8.0], "RPBE": [0.15, 0.15, 13.0, 13.1, 13.1], "log10_prefactor": 16.5}], "H2*": [{"step": "H2* → 2 H*", "rev-vdW-DF2": [-0.82, 0.07, 13.0, 13.1, 13.1], "r²SCAN+rVV10": [-0.85, 0.07, 13.0, 13.1, 13.1], "optB88-vdW": [-0.79, 0.1, 12.8, 12.9, 12.9], "RPBE": [-0.76, 0.09, 12.9, 13.0, 13.0], "bonds_at_the_saddle": "H–H 1.13 Å", "log10_prefactor": 13.7}, {"step": "H2* → H2(g)", "values": "as above"}], "(Cp)*": [{"step": "(Cp)* → CHCHCHCHCH*", "values": "as above"}, {"step": "(Cp)* → cyclo[CCHCHCHCH]* + H*", "values": "as above"}], "NO*": [{"step": "NO* → N* + O*", "rev-vdW-DF2": [-1.03, 1.33, -0.9, 1.5, 3.2], "r²SCAN+rVV10": [-1.31, 1.22, 0.2, 2.4, 4.0], "optB88-vdW": [-1.06, 1.3, -0.6, 1.7, 3.4], "RPBE": [-0.76, 1.55, -3.2, -0.5, 1.5], "bonds_at_the_saddle": "N–O 1.67 Å", "log10_prefactor": 13.1}, {"step": "NO* → NO(g)", "values": "as above"}]}, "the_precursor_alone": {"about": "One dose and purge of the precursor on the clean face at 400 °C, in rev-vdW-DF2's simulation.", "gases_given_off_less_taken_up_per_nm2": {"H2(g)": 4.8, "NiCp(NO)(g)": -3.5, "NO(g)": 3.5, "C2H2(g)": 0.11, "CO(g)": 0.035, "N2(g)": 0.014, "CpH(g)": 0.0079}, "left_on_each_nm2": {"CCHCHC*": 1.8, "CCHCCHC*": 0.94, "CCHC*": 0.83, "CHCCHC*": 0.72}, "one_of_its_routes": "NiCp(NO)(g) → Ni(s) + CCHCCHC* + 3/2 H2(g) + NO(g)", "steps": [{"step": "NiCp(NO)(g) → NiCp(NO)*", "values": "as above"}, {"step": "NiCp(NO)* → Ni(Cp)* + NO*", "values": "as above"}, {"step": "Ni(Cp)* → Ni* + (Cp)*", "values": "as above"}, {"step": "(Cp)* → CHCHCHCHCH*", "values": "as above"}, {"step": "CHCHCHCHCH* → CHCHCCHCH* + H*", "values": "as above"}, {"step": "CHCHCCHCH* → CHCHCCHC* + H*", "values": "as above"}, {"step": "CHCHCCHC* → CCHCCHC* + H*", "values": "as above"}, {"step": "NO* → NO(g)", "values": "as above"}, {"step": "2 H* → H2*, with no saddle by assumption", "times": "3/2", "values": "as above"}, {"step": "H2* → H2(g)", "times": "3/2", "values": "as above"}, {"step": "Ni* → Ni(s)", "values": "as above"}]}, "by_thermodynamics": {"about": "Each reactant's most favourable overall reaction by itself or with the film, whatever its rate, among the calculated solids and this network's gases, by rev-vdW-DF2's free energy at 300 °C.", "NiCp(NO)": {"reaction": "NiCp(NO)(g) → Ni(s) + 13/4 C(s) + 1/2 CO2(g) + 1/2 N2(g) + 5/4 CH4(g)", "electronic energy, and free energy at 200, 300 and 400 °C with each gas at 1 bar, in eV": {"rev-vdW-DF2": [-4.15, -4.89, -5.03, -5.16], "r²SCAN+rVV10": [-4.46, -5.2, -5.34, -5.47], "optB88-vdW": [-4.29, -5.02, -5.16, -5.29], "RPBE": [-3.62, -4.35, -4.49, -4.63]}, "agreement": "The functionals agree on the sign at 300 °C, where they differ by up to 0.85 eV, or 17% of its mean size."}, "CH3CH2I": {"reaction": "1/2 Ni(s) + CH3CH2I(g) → 1/2 NiI2(s) + 3/4 C(s) + 5/4 CH4(g)", "electronic energy, and free energy at 200, 300 and 400 °C with each gas at 1 bar, in eV": {"rev-vdW-DF2": [-1.06, -1.09, -1.09, -1.08], "r²SCAN+rVV10": [-1.4, -1.42, -1.42, -1.42], "optB88-vdW": [-1.18, -1.21, -1.21, -1.2], "RPBE": [-0.65, -0.67, -0.67, -0.67]}, "agreement": "The functionals agree on the sign at 300 °C, where they differ by up to 0.75 eV, or 68% of its mean size."}, "H2": "none"}, "decomposition_in_the_gas": {"method": "Single points in Gaussian bases in our DFT code, on PBE0-D3(BJ) structures, for the single steps that a search with the learned potential OrbMol-v2 found likeliest. Saddles have transition-state theory's rates, and bonds that break without one a ceiling, from rejoining at every collision. The rates are for 10 Pa of the vapour in 100 Pa of N2, and are forward ones alone, so less is lost where the products rejoin. Surfaces, chains and routes of several steps aren't counted, and can be far faster. Against 5 measured rates of silanes' and aluminium alkyls' eliminations at high pressure, the rates were off by a mean factor of 18.1 in ωB97M-V, 19.8 in PBE0-D3(BJ) and 86.0 in r²SCAN-D4. As free-energy barriers, in ωB97M-V, 8 differences between them of over 0.2 eV (0.68 on average) were 29% off, and 100% had the right sign. So ωB97M-V missed our pass mark (tenfold, with differences under 50% off and 85% right in sign). No transition metal's rate was checked, nor the slowing at low pressure. These rates aren't in the simulation.", "NiCp(NO)": {"fastest_at_400_°C": "NiCp(NO) → NiCp + NO", "doubts": ["Some of these results are doubtful; see the notes after them."], "log10 of a ceiling on the calculated channels' forward rate per second at 200, 300 and 400 °C": {"ωB97M-V": [-5.5, -1.3, 1.3], "PBE0-D3(BJ)": [-10.2, -5.0, -1.4], "r²SCAN-D4": [-22.2, -14.8, -9.7], "ωB97M(2)": [-17.9, -11.3, -6.7], "CCSD(T)": [-17.3, -10.8, -6.3]}, "notes_on_the_results": {"doubts": ["ωB97M-V's energy of NiCp(NO) → NiCp + NO is 108 kJ/mol below CCSD(T)'s 351 (both electronic), so the main value is unsure."]}}, "CH3CH2I": {"fastest_at_400_°C": "CH3CH2I → C2H5 + I", "log10 of a ceiling on the calculated channels' forward rate per second at 200, 300 and 400 °C": {"ωB97M-V": [-9.1, -5.1, -2.4], "PBE0-D3(BJ)": [-9.4, -5.3, -2.5], "r²SCAN-D4": [-8.0, -4.2, -1.5], "ωB97M(2)": [-10.2, -6.0, -3.1], "CCSD(T)": [-10.0, -5.8, -3.0]}}, "H2": {"fastest_at_400_°C": "H2 → 2 H", "log10 of a ceiling on the calculated channels' forward rate per second at 200, 300 and 400 °C": {"ωB97M-V": [-39.8, -31.6, -25.8], "PBE0-D3(BJ)": [-38.0, -30.1, -24.5], "r²SCAN-D4": [-39.4, -31.3, -25.6], "ωB97M(2)": [-39.8, -31.6, -25.8], "CCSD(T)": [-40.2, -31.9, -26.1]}}}}, "simulated_growth": {"about": "Simulated every 25 °C. Growth is the metal's atoms a nm² in the last cycle, and counts from 0.15. It's unlimited, as in chemical vapour deposition, if it's over 30 or if a dose of the precursor by itself still deposits over a quarter as much after 200 to 1,900 s of it, on the shared steps, which lack any traps or routes that this cycle's add. That deposit may then still be changing, by tenfold or more. What one reactant deposits otherwise is named at about that share, and etching is a net loss of the metal. Such rates assume an endless supply of gas. Self-limited growth needn't be saturated, since the cycle may clear the residues that stop a reactant by itself. A window is where growth is self-limited, the metal's share of the deposit is within 9 at.% of the film's, the precursor doesn't go on depositing with its residues, and no foreign solid is named. One is named only if it's favoured at the end of every dose (in unlimited growth, of the precursor's), among the elements and the incomplete set of compounds, nearly all binary, that were calculated. The face also has to hold over one atom a nm² of each of its foreign elements, even if only in whole ligands, so a solid may be favoured within a window too. Of several, the one that gains most for each of its atoms is named, though another may be more stable. All four functionals put every checked deposition from a halide, a carbonyl or RuO4 too far uphill, by about half of its enthalpy's mean size, so a lack of growth, or etching, may be false even where they agree.", "doubt": "With no Hubbard U, rev-vdW-DF2 forms NiO from its elements with a static energy of -1.50 eV, 40% less in size than r²SCAN+rVV10's -2.51, so it may miss an oxide. The precursor's carbon has no sink in the model's main runs, so any that stays shuts the face, and limits the growth by assumption. A lack of deposition by the precursor alone, or a window's upper end, is therefore no sign that it's stable. In the other limit, if its carbon can also become graphite with no barrier, which may be too easy, the precursor alone first goes on depositing at 300 °C in rev-vdW-DF2. Only bare C atoms and chains become graphite, so any other fragments can jam the face, and delay that by over 100 K.", "rev-vdW-DF2": {"outcomes": {"50 to 175 °C": "no growth of Ni, with solid C favoured", "200 °C": "no growth of Ni", "225 to 250 °C": "self-limited growth, with solid C favoured", "275 to 575 °C": "self-limited growth", "600 to 650 °C": "self-limited growth; the precursor by itself deposits more if its residues can form Ni3C (which is unstable to its elements at 300 °C, and so stands for an impure film)"}, "°C": [100, 150, 200, 250, 300, 350, 400], "Ni in a cycle": [0, 0, 0.054, 2.3, 3.0, 3.5, 3.5], "Ni from the precursor alone, with no sink for its carbon": [0, 0, 0, 0, 0, 0, 0.005], "Ni from the precursor alone, if its residues can form solids, and its carbon graphite, with no barrier": [0, 0, 0, 0.007, 2.0, 4.2, 8.6], "still_changing_in_the_last_cycle": "175 to 200 °C", "earlier_cycles_that_did_grow_where_the_last_doesn't,_if_ten_or_more": {"200 °C": 29}, "C left in broken ligands by its first dose": [7.3, 8.4, 10, 12, 14, 17, 17], "at_200_°C_where_the_cycles_give_no_growth": {"left_on_each_nm2": {"NO*": 9.0, "I*": 4.8, "N*": 0.16}, "most_limiting_step": "NO* → N* + O*, in the dose and purge of H2. Its barrier on the bare face is 1.33 eV. Made ten times faster both ways, it raises the growth a few cycles later from 0.048 to 0.17, the most of 4 tried that pile up no residue. Over the last 20 of 200 more cycles the mean growth is 0.3 with that haste, and 0.041 without."}}, "r²SCAN+rVV10": {"outcomes": {"50 to 125 °C": "no growth of Ni, with solid NiO favoured", "150 °C": "no growth of Ni", "175 to 225 °C": "self-limited growth, with solid C favoured", "250 to 525 °C": "self-limited growth", "550 to 650 °C": "self-limited growth; the precursor by itself deposits more if its residues can form Ni3C (which is unstable to its elements at 300 °C, and so stands for an impure film)"}, "°C": [100, 150, 200, 250, 300, 350, 400], "Ni in a cycle": [0, 0.13, 2.3, 3.9, 4.7, 3.8, 3.6], "Ni from the precursor alone, with no sink for its carbon": [0, 0, 0.0073, 0, 0, 0, 0.0079], "Ni from the precursor alone, if its residues can form solids, and its carbon graphite, with no barrier": [0, 0, 0.0084, 0, 4.9, 4.8, 15], "earlier_cycles_that_did_grow_where_the_last_doesn't,_if_ten_or_more": {"150 °C": 17}, "C left in broken ligands by its first dose": [7.8, 7.5, 8.3, 11, 18, 18, 18], "at_150_°C_where_the_cycles_give_no_growth": {"left_on_each_nm2": {"NO*": 8.7, "I*": 4.8, "NH*": 0.14, "H*": 0.11}, "most_limiting_step": "NH2* + OH* → NH3* + O*, in the dose and purge of H2. Its barrier on the bare face is 0.82 eV. Made ten times faster both ways, it raises the growth a few cycles later from 0.13 to 0.2, the most of 12 tried that pile up no residue. Over the last 20 of 200 more cycles the mean growth is 0.19 with that haste, and 0.13 without."}}, "optB88-vdW": {"outcomes": {"50 to 200 °C": "no growth of Ni, with solid C favoured", "225 °C": "self-limited growth", "250 °C": "self-limited growth, with solid C favoured", "275 to 575 °C": "self-limited growth", "600 to 650 °C": "self-limited growth; the precursor by itself deposits more if its residues can form Ni3C (which is unstable to its elements at 300 °C, and so stands for an impure film)"}, "°C": [100, 150, 200, 250, 300, 350, 400], "Ni in a cycle": [0, 0, 0.14, 1.9, 3.5, 3.6, 3.6], "Ni from the precursor alone, with no sink for its carbon": [0, 0, 0, 0, 0, 0, 0], "Ni from the precursor alone, if its residues can form solids, and its carbon graphite, with no barrier": [0, 0, 0, 0, 0.023, 4.1, 7.9], "still_changing_in_the_last_cycle": "200 °C", "earlier_cycles_that_did_grow_where_the_last_doesn't,_if_ten_or_more": {"100 °C": 10, "125 °C": 12, "150 °C": 12, "175 °C": 10, "200 °C": 80}, "C left in broken ligands by its first dose": [7.5, 9.2, 11, 12, 16, 18, 18], "at_200_°C_where_the_cycles_give_no_growth": {"left_on_each_nm2": {"NO*": 7.8, "I*": 4.8, "N*": 0.55, "CCHCHC*": 0.22}, "most_limiting_step": "NO* → N* + O*, in the dose and purge of H2. Its barrier on the bare face is 1.30 eV. Made ten times faster both ways, it raises the growth a few cycles later from 0.14 to 0.5, the most of 13 tried that pile up no residue. Over the last 20 of 200 more cycles the mean growth is 0.65 with that haste, and 0.13 without."}}, "RPBE": {"outcomes": {"50 °C": "no growth of Ni", "75 °C": "no growth of Ni, with solid C favoured", "100 to 200 °C": "no growth of Ni", "225 to 650 °C": "self-limited growth"}, "°C": [100, 150, 200, 250, 300, 350, 400], "Ni in a cycle": [0.0056, 0.0088, 0.11, 0.6, 1.3, 2.1, 2.9], "Ni from the precursor alone, with no sink for its carbon": [0.0054, 0, 0, 0, 0, 0.018, 0.01], "the same if its residues can form solids": [0.0054, 0, 0, 0.013, 0, 0.028, 0.25], "Ni from the precursor alone, if its residues can form solids, and its carbon graphite, with no barrier": [0.0054, 0, 0.021, 0.036, 0.24, 1.7, 7.5], "earlier_cycles_that_did_grow_where_the_last_doesn't,_if_ten_or_more": {"200 °C": 11}, "C left in broken ligands by its first dose": [0.032, 0.86, 4.3, 4.9, 6.8, 9.4, 8.8], "at_200_°C_where_the_cycles_give_no_growth": {"left_on_each_nm2": {"N*": 1.7, "NO*": 1.3, "I*": 0.42, "CHCCHCHC*": 0.078}, "most_limiting_step": "NO* → NO(g), in the dose and purge of H2. Its barrier on the bare face is 1.96 eV. Made ten times faster both ways, it raises the growth a few cycles later from 0.11 to 0.28, the most of 21 tried that pile up no residue. Over the last 20 of 200 more cycles the mean growth is 0.26 with that haste, and 0.09 without."}}, "rev-vdW-DF2, if every adsorbate crowds every other": {"50 °C": "no growth of Ni, with solid Ni3N (which is unstable to its elements at 300 °C, and so stands for an impure film) favoured", "75 °C": "no growth of Ni", "100 to 200 °C": "no growth of Ni, with solid Ni3N (which is unstable to its elements at 300 °C, and so stands for an impure film) favoured", "225 °C": "self-limited growth", "250 °C": "self-limited growth, with solid C favoured", "275 to 625 °C": "self-limited growth", "650 °C": "self-limited growth; the precursor by itself deposits more if its residues can form Ni3C (which is unstable to its elements at 300 °C, and so stands for an impure film)"}, "rev-vdW-DF2, if a metal atom can join or leave the film with one halogen, as at a kink": {"50 to 175 °C": "no growth of Ni, with solid C favoured", "200 °C": "no growth of Ni", "225 to 250 °C": "self-limited growth, with solid C favoured", "275 to 575 °C": "self-limited growth", "600 to 650 °C": "self-limited growth; the precursor by itself deposits more if its residues can form Ni3C (which is unstable to its elements at 300 °C, and so stands for an impure film)"}}, "one_simulated_cycle": {"about": "Cycle 79 of rev-vdW-DF2's simulation at 350 °C, on each nm². Only the largest amounts are given.", "doses": [{"dose": "NiCp(NO)", "gases_given_off_less_taken_up": {"H2(g)": 4.7, "NiCp(NO)(g)": -3.5, "NO(g)": 3.5, "C2H2(g)": 0.033, "CpH(g)": 0.027, "CO(g)": 0.011}, "left_after_its_purge": {"I*": 4.7, "CHCCHC*": 1.6, "CCHCHC*": 1.2, "CCHCCHC*": 0.89, "CCHC*": 0.52}}, {"dose": "CH3CH2I", "gases_given_off_less_taken_up": {"H2(g)": 0.054, "CH3CH2I(g)": -0.013, "C2H2(g)": 0.012}, "left_after_its_purge": {"I*": 4.7, "CCHCHC*": 1.4, "CHCCHC*": 1.3, "CCHCCHC*": 0.91, "CCHC*": 0.66}}, {"dose": "H2", "gases_given_off_less_taken_up": {"H2(g)": -17, "C2H4(g)": 5.2, "CH4(g)": 4.7, "CpH(g)": 0.45, "HI(g)": 0.013}, "left_after_its_purge": {"I*": 4.7}}]}, "simulated_window_up_to_400_°C": {"rev-vdW-DF2": "275 to 400 °C", "r²SCAN+rVV10": "250 to 400 °C", "optB88-vdW": "225 and 275 to 400 °C", "RPBE": "225 to 400 °C", "agreement": "All have one, and share 275 to 400 °C.", "rev-vdW-DF2, if every adsorbate crowds every other": "225 and 275 to 400 °C", "rev-vdW-DF2, if the steps whose tops weren't found have no barrier": "275 to 400 °C", "rev-vdW-DF2, if a metal atom can join or leave the film with one halogen, as at a kink": "275 to 400 °C", "what the precursor's own deposition leaves of each window if its carbon can also become graphite with no barrier": {"rev-vdW-DF2": "275 °C", "r²SCAN+rVV10": "250 °C", "optB88-vdW": "225 and 275 to 300 °C", "RPBE": "225 to 300 °C"}, "caveat": "Within rev-vdW-DF2's window, a long dose of the precursor by itself favours solid C. It might go on decomposing on that solid, which the model can't show, so a real window may end far lower.", "solids_within_a_cycle": "At 350 °C rev-vdW-DF2 favours solid C after NiCp(NO), by 1.21 eV an atom; and C after CH3CH2I, by 1.13 eV an atom. The model keeps such atoms on top, for another dose to remove, so a real film may be less pure, or that solid.", "self-limited growth, without the window's other conditions": {"rev-vdW-DF2": "225 to 400 °C", "r²SCAN+rVV10": "175 to 400 °C", "optB88-vdW": "225 to 400 °C", "RPBE": "225 to 400 °C"}}}